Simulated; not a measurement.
{"formula": "Ag2Nb4O11", "space_group": "R3c", "property": "elastic stiffness", "method": {"name": "r²SCAN, from the stresses under strains of about 1% with the atoms relaxed, at 0 K", "program": "dft", "known_error": "In our tests of r²SCAN on semiconductors and insulators without moments, the bulk modulus was typically 6% from the measured one (167 crystals), and the shear modulus 4%, mostly too high (57)."}, "notes": ["The constants are the independent ones, in Voigt's notation, with x along a and y in the plane of a and b.", "The remaining notes are on the crystal's structure and ground state.", "A measured crystal that otherwise matches it is reported with a distortion to a lower symmetry, which the calculated one lacks.", "r²SCAN puts Cu's and Ag's filled d levels too high, so such a compound's gap is typically 0.8 to 1.5 eV too narrow, and can close."], "structure": {"cell": {"a": 6.208, "c": 37.245}, "sites": [["Ag", "6a", 0, 0, 0], ["Ag", "6a", 0, 0, 0.1585], ["Nb", "6a", 0, 0, 0.3272], ["Nb", "18b", 0.0038, 0.3663, 0.0795], ["O", "6a", 0, 0, 0.2405], ["O", "6a", 0, 0, 0.4263], ["O", "18b", 0.0356, 0.2772, 0.3634], ["O", "18b", 0.0833, 0.3878, 0.4685], ["O", "18b", 0.0856, 0.4176, 0.2484]], "relaxed_in": "r²SCAN", "starting_structure": "a calculated one from the Materials Project"}, "values": {"bulk_modulus_GPa": null, "shear_modulus_GPa": null, "young_modulus_GPa": null, "poisson_ratio": null, "elastically_stable": false, "elastic_constants_GPa": {"C11": 203, "C12": 209, "C13": 95.4, "C33": 222, "C44": 13.4, "C14": 14.1}, "density_g_per_cm3": 6.12}, "ground_state": {"method": "r²SCAN", "program": "dft", "energy_above_hull_meV_per_atom": 5, "magnetic_order": "none"}, "notes_on_the_results": {"notes": ["The crystal is mechanically unstable, and has no moduli: a strain in the proportions ε₅ = −0.6, ε₆ = 1 lowers its energy."]}, "run_times": {"this_property": ["r²SCAN relaxation in a fixed cell for the elastic constants, 5 runs (34 atoms, 50 k-points): from 11 s (1 step) to 78 s (8 steps) on 16 vCPUs, summing to 4.1 min."]}}